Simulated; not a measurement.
{"formula": "ZrCoGe", "space_group": "Pnma", "property": "relaxed structure and formation energy", "method": {"name": "r²SCAN", "program": "dft", "known_error": "On magnetic metals in our tests, it missed measured formation enthalpies by 0.08 eV per atom and volumes by 2% on average. Its competing phases and elements may have used one too. Put on one zero, their energies agreed within 0.13 meV per atom in nine of ten, but about one magnetic run in fifty ended in another state."}, "notes": ["A learned potential took the relaxation's first steps, and DFT finished it. No distortion of lower symmetry was looked for, except any that an order of spins or orbitals brings, so the crystal may be unstable against one.", "The hull is built from a list of measured and predicted phases of these elements, in the same method. Most of those were relaxed by a learned potential and then loosely by DFT, which in a few left the potential's cell as it was.", "In our tests the cohesive energies of 22 transition metals missed by 0.4 eV per atom on average, and a compound carries its elements' errors in proportion.", "The states at the Fermi level are averaged over about 0.1 eV.", "The formation energy is relative to ω-Zr (lower in r²SCAN than its usual form), ferromagnetic fcc Co (lower in r²SCAN than its usual form) and diamond Ge.", "r²SCAN puts the magnetic metals Cr, Fe and Co too low in energy beside many of their compounds, so one that has been made can seem unstable, most of all where that element is among its competing phases. In our tests, the formation energies of CoSb, Co₂P, Zr₂Co, HfCo₂, FeGe, FeSi and Cr₃Si lay about 0.1 to 0.2 eV per atom above measured ones, but those of Pt's alloys with Cr or Fe (CrPt₃, FePt, FePt₃ and Fe₃Pt) lay about as far below.", "r²SCAN can give a metal moments that are too large, or that the real one lacks, and can choose the wrong order."], "caution": "Some of these results are doubtful; see the notes after them.", "values": {"formation_energy_eV_per_atom": -0.682, "energy_above_hull_meV_per_atom": 0, "cohesive_energy_eV_per_atom": 5.45, "band_gap_eV": 0.0, "states_at_fermi_level_per_eV_per_atom": 0.64, "unenhanced_sommerfeld_coefficient_mJ_per_K2_per_mol_of_atoms": 1.5, "density_g_per_cm3": 7.9, "volume_Å3_per_atom": 15.61, "magnetic_order": "antiferromagnetic", "kind_of_order_is_decided_in_this_method": true, "net_moment_μB_per_formula_unit": 0.0, "dimensions_of_bonding": 3, "is_polar": false, "nearest_neighbours_Å": {"Co–Ge": 2.4, "Zr–Co": 2.75}, "neighbours": {"Zr": "6 Co at 2.75 to 3.21 Å, 6 Ge at 2.81 to 3.15 Å and 4 Zr (2 at 3.33 and 2 at 3.56 Å)", "Co": "4 Ge (2 at 2.40, 1 at 2.44 and 1 at 2.49 Å), 6 Zr at 2.75 to 3.21 Å and 2 Co at 2.97 Å", "Ge": "4 Co (2 at 2.40, 1 at 2.44 and 1 at 2.49 Å) and 6 Zr at 2.81 to 3.15 Å"}, "shortest_distances_of_other_pairs_Å": {"Ge–Ge": 3.82}, "lowest_mixture_of_other_formulas": [{"formula": "Zr2CoGe2", "space_group": "C2/m", "share_of_atoms": 0.833, "formation_energy_eV_per_atom": -0.755, "structure_is_by_analogy": true}, {"formula": "Co", "share_of_atoms": 0.167}], "energy_above_that_mixture_meV_per_atom": -53}, "structure": {"cell": {"a": 6.542, "b": 4.03, "c": 7.104}, "sites": [["Zr", "4c", 0.0017, 0.25, 0.2061], ["Co", "4c", 0.3511, 0.25, 0.9308], ["Ge", "4c", 0.2229, 0.25, 0.6004]], "relaxed_in": "r²SCAN", "before_relaxation": {"source": "a calculated one from the Materials Project", "space_group": "Pnma", "cell": {"a": 6.528, "b": 4.032, "c": 7.099}, "sites": [["Zr", "4c", 0.0019, 0.25, 0.2043], ["Co", "4c", 0.3475, 0.25, 0.9346], ["Ge", "4c", 0.2214, 0.25, 0.6035]]}}, "notes_on_the_results": {"notes": ["Learned potentials relaxed some other structures of this formula and put them higher, and DFT didn't calculate them, so one may still be lower. The nearest is in space group P-62m, and is estimated to lie about 55 meV per atom higher.", "The relaxed crystal is itself among the listed phases, one from the Materials Project, and the Materials Project or the COD lists a sample in its space group."]}, "run_times": {"relaxation_and_ground_state": ["r²SCAN single point, 5 runs (12 atoms): from 14 s (54 k-points, spin-polarised) to 43 s (224 k-points, spin-polarised, light settings) on 4 vCPUs (AMD EPYC), summing to 2.2 min.", "r²SCAN single point, 18 runs (spin-polarised): from 8 s (12 atoms, 240 k-points, light settings) to 42 s (24 atoms, 5×5×5 k-mesh, light settings) on 16 vCPUs (AMD EPYC), summing to 6.4 min.", "r²SCAN relaxation, 2 runs (12 atoms, 224 k-points, spin-polarised, 6 steps): 17 to 31 s each on 16 vCPUs (AMD EPYC).", "r²SCAN single point with band energies (12 atoms, 450 k-points, bands at 338 k-points, spin-polarised): 30 s on 16 vCPUs (AMD EPYC).", "Together these used 2.2 vCPU-hours."]}}